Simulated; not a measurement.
{"formula": "WMoRu6", "space_group": "P-6m2", "property": "Mössbauer parameters", "of": {"nucleus": "99Ru"}, "method": {"name": "r²SCAN", "program": "dft", "known_error": "In our tests its isomer shifts missed 11 measured ones by 0.06 mm/s on average, of a range of 1.9."}, "notes": ["The parameters are for atoms at rest. Velocities are for the γ ray of 89.4 keV. The coupling is eQVzz, for the excited level's tabulated quadrupole moment Q of +231 mb (Stone, IAEA, INDC(NDS)-0833, 2021). A site's number counts its element's sites in the structure's order.", "The isomer shift is against Ru metal, from the density at the nucleus by a straight line that is fitted to the measured shifts of 11 sites. Four of those are complex ions, which we calculated in salts of our own choice. We haven't compared this nucleus's calculated couplings with measured ones.", "Spin–orbit coupling is left out, which can move the gradients at and beside W. In our tests it moved some heavy elements' by next to nothing, and Bi's in Bi₂Se₃ by over half."], "structure": {"cell": {"a": 5.466, "c": 4.331}, "sites": [["W", "1a", 0, 0, 0], ["Mo", "1d", "1/3", "2/3", 0.5], ["Ru", "3j", 0.4996, 0.5004, 0], ["Ru", "3k", 0.8331, 0.1669, 0.5]], "relaxed_in": "r²SCAN", "starting_structure": "a calculated one from the Open Quantum Materials Database"}, "values": {"sites": {"Ru1": {"isomer_shift_mm_per_s": 0.05, "quadrupole_coupling_mm_per_s": 0.14, "Vzz_1e21_V_per_m2": 1.76, "asymmetry": 0.52, "Vzz_axis": "at right angles to c"}, "Ru2": {"isomer_shift_mm_per_s": 0.05, "quadrupole_coupling_mm_per_s": -0.22, "Vzz_1e21_V_per_m2": -2.88, "asymmetry": 0.23, "Vzz_axis": "along c"}}, "mean_isomer_shift_mm_per_s": 0.05}, "ground_state": {"method": "r²SCAN", "program": "dft", "energy_above_hull_meV_per_atom": 0, "magnetic_order": "none"}, "notes_on_the_results": {"notes": ["By Löwdin's projections, Ru1's d orbitals hold 7.23 electrons, and dxy + dx²−y² − (dxz + dyz)/2 − dz² is +0.02, with z along the axis of Vzz; Ru2's d orbitals hold 7.23 electrons, and dxy + dx²−y² − (dxz + dyz)/2 − dz² is +0.01, with z along the axis of Vzz. These counts move charge from anions to cations, so they compare only between sites with like neighbours, and to about 0.03 electron. A positive imbalance makes Vzz more positive, but uneven p orbitals, which aren't counted, often outweigh it."]}, "run_times": {"this_property": ["r²SCAN single point with electric field gradients (8 atoms, 4,275 k-points): 26 s on 16 vCPUs (AMD EPYC).", "r²SCAN single point with electric field gradients (8 atoms, 2,160 k-points): 43 s on 4 vCPUs (AMD EPYC).", "r²SCAN single point (8 atoms, 972 k-points): 32 s on 4 vCPUs (AMD EPYC).", "Together these used 12 vCPU-minutes."]}}